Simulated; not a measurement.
{"formula": "Ni3PtTe8", "space_group": "C2/m", "property": "plasma frequency and Fermi velocity", "method": {"name": "r²SCAN+rVV10", "program": "The DFT code and BoltzTraP2 26.3.1", "known_error": "In our tests on 28 metals, its plasma frequencies missed the measured ones by 13% in the median and were mostly too high, most of all in the magnets Fe and FeSn, at 1.7 and 2.6 times the measured."}, "notes": ["BoltzTraP2 interpolated the bands from 4357 irreducible k-points. The sums over the Fermi surface are at 300 K, without spin–orbit coupling. The plasma frequency is Drude's, unscreened. All electrons are taken to have one mean free path λ, which isn't calculated. Correlations that make electrons heavier are left out."], "caution": "The crystal's structure or ground state is in some doubt; see the notes after the results.", "values": {"plasma_frequency_eV": 4.05, "rms_fermi_velocity_1e5_m_per_s": 5.36, "resistivity_times_mean_free_path_1e-16_ohm_m2": 17.9, "lowest_plasma_frequency_eV": 3.85, "highest_plasma_frequency_eV": 4.18, "resistivity_times_mean_free_path_along_best_axis_1e-16_ohm_m2": 16.4, "resistivity_times_mean_free_path_along_worst_axis_1e-16_ohm_m2": 19.3}, "structure": {"cell": {"a": 10.575, "b": 7.806, "c": 8.565, "beta": 127.85}, "sites": [["Ni", "2a", 0, 0, 0], ["Ni", "4f", 0.25, 0.25, 0.5], ["Pt", "2b", 0, 0.5, 0], ["Te", "4i", 0.044, 0, 0.3338], ["Te", "4i", 0.4498, 0, 0.6546], ["Te", "8j", 0.2112, 0.2422, 0.1697]], "relaxed_in": "r²SCAN+rVV10", "starting_structure": "a calculated one from the Alexandria database"}, "ground_state": {"method": "r²SCAN+rVV10", "program": "dft", "energy_above_hull_meV_per_atom": 9, "magnetic_order": "none", "kind_of_order_is_decided_in_this_method": false}, "notes_on_the_results": {"notes": ["The plasma frequency is 4.18 eV along b, 4.11 at 2° from c and 3.85 at 2° from the normal to the bc plane, with a root mean square of 4.05. On their own k-mesh, these sums have 0.51 states per eV and atom at the Fermi level.", "The resistivity times λ is 16.4 × 10⁻¹⁶ Ω m² at 7° from c, 18.2 along b and 19.3 at 7° from the normal to the bc plane, with a harmonic mean of 17.9.", "The remaining notes are on the crystal's structure and ground state.", "The magnetic order is undecided, since the lowest states are too close to rank with confidence."]}, "run_times": {"this_property": ["r²SCAN+rVV10 single point with band energies, 13 runs (12 atoms, 175 k-points): from 18 s (bands at 88 k-points) to 90 s (bands at 1,089 k-points) on 16 vCPUs (AMD EPYC), summing to 9.6 min.", "BoltzTraP2, band interpolation and Boltzmann transport, 4 runs (12 atoms, 7 bands): from 5 s (88 irreducible k-points) to 13 s (1,581 irreducible k-points) on 4 vCPUs (AMD EPYC), summing to 31 s.", "BoltzTraP2, band interpolation and Boltzmann transport (12 atoms, 7 bands, 4,357 irreducible k-points): 63 s on 32 vCPUs (AMD EPYC).", "Together these used 3.2 vCPU-hours."]}}